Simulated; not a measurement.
{"formula": "Zr2Fe2Ge2C", "space_group": "C2/m", "property": "electric field gradients and quadrupole couplings", "method": {"name": "r²SCAN", "program": "dft", "known_error": "In our tests on 74 crystals, none a known magnet or with a U, 83 quadrupole couplings lay typically 10% from the measured ones, but small ones can be far off, and in four salts with nearly degenerate d orbitals Fe's Mössbauer splittings were mostly 1.6 to 3 times too large."}, "notes": ["The gradients are for atoms at rest. Vzz is the tensor's principal value of largest size. A coupling is the size of eQVzz/h, for the isotope's tabulated quadrupole moment Q (Stone, IAEA, INDC(NDS)-0833, 2021).", "The gradients are those of the magnetic state, whose order, uneven filling of the orbitals or slight distortion can give a site a gradient or an asymmetry that the structure's symmetry forbids. Where it makes a site's atoms differ, the largest is given. An NQR line leaves out the hyperfine field of that order, which would split it.", "The remaining notes are on the crystal's structure and ground state.", "r²SCAN puts the magnetic metals Cr, Fe and Co too low in energy beside many of their compounds, so one that has been made can seem unstable, most of all where that element is among its competing phases.", "r²SCAN can give a metal moments that are too large, or that the real one lacks, and can choose the wrong order."], "caution": "Some of these results are doubtful; see the notes after them.", "structure": {"cell": {"a": 10.293, "b": 3.614, "c": 6.643, "beta": 123.4}, "sites": [["Zr", "4i", 0.4388, 0, 0.7195], ["Fe", "4i", 0.2045, 0, 0.0823], ["Ge", "4i", 0.1441, 0, 0.6601], ["C", "2a", 0, 0, 0]], "relaxed_in": "r²SCAN", "starting_structure": "a calculated one, made by putting other elements into a structure from the Materials Project or the Crystallography Open Database and relaxing it with the learned potential PET-OMat"}, "values": {"sites": {"Zr": {"Vzz_1e21_V_per_m2": 3.62, "asymmetry": 0.68, "isotope": "91Zr", "quadrupole_coupling_size_MHz": 15.4, "highest_NQR_line_MHz": 4.31}, "Fe": {"Vzz_1e21_V_per_m2": -5.14, "asymmetry": 0.57}, "Ge": {"Vzz_1e21_V_per_m2": 7.6, "asymmetry": 0.12, "Vzz_axis": "towards a neighbouring Ge", "isotope": "73Ge", "quadrupole_coupling_size_MHz": 36.0, "highest_NQR_line_MHz": 6.0}, "C": {"Vzz_1e21_V_per_m2": -1.41, "asymmetry": 0.37}}}, "ground_state": {"method": "r²SCAN", "program": "dft", "energy_above_hull_meV_per_atom": 47, "magnetic_order": "antiferromagnetic"}, "notes_on_the_results": {"notes": ["By Löwdin's projections, Ge's p orbital along the axis of Vzz holds 0.96 electrons, and the two across it 1.13 each on average. These counts move charge from anions to cations, so they compare only between sites with like neighbours, and to about 0.03 electron. In our tests an imbalance of under 0.2 electron followed the gradient poorly.", "At Zr, Fe and C, a coarser mesh of k-points may change the gradient by up to a quarter, or by 0.04 × 10²¹ V/m² where it is small."]}, "run_times": {"this_property": ["r²SCAN single point with electric field gradients, 2 runs (14 atoms, spin-polarised): 75 s (420 k-points) and 1.7 min (900 k-points) on 16 vCPUs (AMD EPYC).", "r²SCAN single point (14 atoms, 420 k-points, spin-polarised): 90 s on 16 vCPUs (AMD EPYC).", "Together these used 71 vCPU-minutes."]}}